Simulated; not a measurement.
{"formula": "MgHg3Se4", "space_group": "I-42m", "property": "lattice thermal conductivity", "of": {"temperature_K": 600}, "method": {"name": "the phonons' Boltzmann equation with three-phonon, four-phonon and isotope scattering, and wave-like tunnelling between branches, on forces from r²SCAN+rVV10", "program": "The DFT code, phono3py 4.13 and FourPhonon 1.3, with our own scripts for the force constants", "known_error": "In our tests near 300 K, some in PBEsol, crystals that were too anharmonic for this method or had imaginary modes came out at 0.3 to 4 times the measured value."}, "notes": ["Mg and Hg are ordered here on sites with like surroundings, over which a real sample may mix them at random. The conductivity is the ordered model's. Scattering by disorder is left out, so the disordered alloy's may be several times lower, above all where it mixes unlike masses.", "An element's sites are numbered in the order in which the structure lists them.", "Wavevectors q are in the reciprocal axes of the conventional cell.", "The values leave out spin–orbit coupling."], "caution": "Some of these results are doubtful; see the notes after them.", "values": {"conductivity_W_per_m_K": null}, "structure": {"cell": {"a": 6.089, "c": 12.171}, "sites": [["Mg", "2a", 0, 0, 0], ["Hg", "2b", 0, 0, 0.5], ["Hg", "4d", 0, 0.5, 0.25], ["Se", "8i", 0.2431, 0.2431, 0.1218]], "relaxed_in": "r²SCAN+rVV10", "starting_structure": "a calculated one from the Alexandria database"}, "ground_state": {"method": "r²SCAN+rVV10", "program": "dft", "energy_above_hull_meV_per_atom": 36, "magnetic_order": "none"}, "notes_on_the_results": {"notes": ["The conductivity isn't settled, since in displacements as large as thermal motion's at 600 K the cubic forces are 38.1% of the harmonic ones, and we trust force constants of the lattice at rest only up to 30%. The fitted force constants give no imaginary phonon.", "Its phonons' widths are on average 35.0% of their frequencies, counting none as over 100%, where we trust this perturbation theory only up to 8%. Without four-phonon scattering, whose calculated rates are unsure once they are so high, the mean width would be 11.1%. The solution itself came to 0.27 W/(m K), as a mean over directions. That and the figures below may be far off, and count as no values. In our tests, crystals that were too anharmonic mostly came out at 0.4 to 0.9 times their measured conductivities, but CuI at 4 times. The force constants were fitted to the forces in 140 randomly displaced supercells, without the long-range forces of Born charges, for which the crystal's gap in r²SCAN+rVV10 is too narrow.", "By direction, the solution came to 0.27 W/(m K) in the plane of a and b, and 0.26 along c.", "The heat capacity is 1.45 MJ/(m³ K). In displacements as large as classical thermal motion's, the cubic forces are 38% of the harmonic ones. The strongest bonds set that figure, which says little of a loosely held atom. Over all the modes, most of which carry little heat, the phonons' widths are on average 35.0% of their frequencies, and would be 11.1% without four-phonon scattering. Four-phonon collisions make 68% of the scattering of those that carry the heat.", "Half of the heat is carried by phonons below 27 cm⁻¹, and nine tenths below 76, in a spectrum that reaches 293 and whose widest gap runs from 181 to 276. Half is carried by free paths of over 1.3 nm, in modes that hold 0.92% of the heat capacity. Half is carried by phonons that are faster than 1.4 km/s, and half by those that live longer than 0.74 ps. These medians follow whichever modes still carry the heat, so more scattering can raise them.", "By frequency, in steps of 20 cm⁻¹ from zero, the shares of the heat are 40, 17, 14, 21, 0, 3 and 1%, with 4% above 140. By branch, counted from the lowest at each wavevector, the first 6 carry 28, 10, 3, 1, 2 and 12%, and the other 18 together 44%.", "These are the 8 modes with the largest shares of the heat on this mesh of 1,210 wavevectors, each with its number of equivalent wavevectors, its frequency, speed and lifetime, and their joint share: branch 1 at q = (1/11, 0, 0), ×4, 8 cm⁻¹, 1.5 km/s, 20 ps, 8.0%; branch 1 at q = (1/11, 0, 1/5), ×8, 7 cm⁻¹, 0.92 km/s, 14 ps, 3.7%; branch 6 at q = (1/11, 0, 1/5), ×8, 23 cm⁻¹, 2.5 km/s, 1.8 ps, 3.6%; branch 1 at q = (1/11, 1/11, 1/5), ×8, 10 cm⁻¹, 1.0 km/s, 11 ps, 3.3%; branch 2 at q = (1/11, 0, 0), ×4, 8 cm⁻¹, 1.5 km/s, 6.7 ps, 2.7%; branch 1 at q = (0, 0, 1/5), ×2, 9 cm⁻¹, 1.4 km/s, 12 ps, 2.5%; branch 2 at q = (0, 0, 1/5), ×2, 9 cm⁻¹, 1.4 km/s, 12 ps, 2.5%; branch 1 at q = (2/11, 0, 1/5), ×8, 12 cm⁻¹, 1.3 km/s, 5.0 ps, 2.0%. The modes nearest Γ also stand for the longer waves that the mesh misses, so their shares, and those of the lowest frequencies, depend on the mesh. The four-phonon rates are sampled at random, so the lifetime and share of a mode that is scattered mostly that way can be far off.", "It would be 99% higher without four-phonon scattering, the same with one isotope of each element, and the same by relaxation times, which treat every collision as resisting the flow. Tunnelling between modes gives 77% of it, or 0.21 W/(m K), which is left out of the shares of the heat above. Our own correction for the longest sound waves, which phono3py's mesh samples poorly, gives 3% of the conductivity. In grains of 100 nm, whose walls scatter every phonon, it is 0.26 W/(m K), or 96% as much. That includes 0.21 W/(m K) of tunnelling, which was calculated again with the walls' scattering added to the modes' widths. Of the heat in those grains, tunnelling aside, half is carried below 31 cm⁻¹ and nine tenths below 76, and the lowest three branches carry 38%. With tunnelling, the conductivity within such a grain is 0.27 W/(m K) along a, 0.27 along b and 0.26 along c. Tunnelling isn't calculated again for the mean values without four-phonon scattering and with one isotope of each element, but is held at 0.21 W/(m K).", "By the fitted force constants, the lowest optical mode at Γ is 16 cm⁻¹, moving the atoms mostly perpendicular to c, with 82% of its kinetic energy on Hg (44% on Hg1 and 38% on Hg2) and 16% on Se; and the lowest mode of the waves that double the cell, at the zone-boundary point q = (0, 0, 1), is 7 cm⁻¹, moving the atoms mostly along c, with 85% of its kinetic energy on Hg (85% on Hg2) and 15% on Se. Under 40 cm⁻¹ the fit can be off by tens of cm⁻¹, and can hide a weak instability. A mode can be low because its atoms are heavy, so these shares needn't show which atom is held most loosely.", "At 600 K its phonons are strongly damped. Heat then also shifts their frequencies, which is left out, and can change the value by a third or more.", "In its harmonic spectrum, by frozen waves, a mode at Γ or on the zone's boundary is too soft, beside the calculation's noise, to be sure of its frequency or that it's real.", "The remaining notes are on the crystal's structure and ground state.", "In r²SCAN+rVV10, a gap as narrow as this crystal's is often half the real one, or less."]}, "run_times": {"this_property": ["Drawing of randomly displaced supercells: 1 s on 4 vCPUs (AMD EPYC).", "r²SCAN+rVV10 single point, 144 runs: from 15 s (32 atoms, 16 k-points) to 57 s (40 atoms, 60 k-points) on 16 vCPUs (AMD EPYC), summing to 69 min.", "phono3py and FourPhonon, phonon Boltzmann transport with three-phonon scattering and randomly sampled four-phonon processes, after a fit of force constants to given forces (8 atoms, 1,210 three-phonon q-points): 4.6 min on 16 vCPUs (AMD EPYC).", "Together these used 20 vCPU-hours."]}}